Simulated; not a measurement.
{"formula": "BaSnO3", "space_group": "Pm-3m", "property": "the elastic constants, and the bulk, shear and Young's moduli", "method": {"name": "small strains, starting from the crystal as relaxed in revPBE", "program": "our DFT code", "run_in": "revPBE", "as_run": ["Our DFT code strained the relaxed crystal, in revPBE."], "in_general": "The cell is strained slightly along each independent direction, its atoms are relaxed, and the elastic constants are read from the stresses, in the ground state's own method and magnetic order. The moduli are Hill's means for a dense polycrystal at 0 K. They say how a perfect crystal gives at first, and nothing of when it yields or breaks. Our DFT code, VASP or ABINIT gives the forces and stresses, and our own scripts fit the constants to them. Outside our DFT code they also relax the atoms, and they correct VASP's stress for its cutoff."}, "notes": ["Our DFT code strained the relaxed crystal, in revPBE."], "structure": {"cell": {"a": 4.204}, "sites": [["Ba", "1a", 0, 0, 0], ["Sn", "1b", 0.5, 0.5, 0.5], ["O", "3c", 0, 0.5, 0.5]], "relaxed_in": "revPBE", "starting_structure": "a measured one from the Crystallography Open Database"}, "values": {"bulk_modulus_in_GPa": 124, "shear_modulus_in_GPa": 84, "Young's_modulus_in_GPa": 206}, "notes_on_the_results": {"notes": ["Elastic constants in GPa (atoms relaxed under strains of about 1%): C₁₁ = 232, C₁₂ = 70.6, C₄₄ = 86.6.", "A polycrystal, by Hill's mean: bulk modulus 124 GPa, shear modulus 84.2 GPa, Young's modulus 206 GPa, Poisson's ratio 0.22."]}, "run_times": {"this_calculation": ["Our DFT code, revPBE relaxation in a fixed cell for the elastic constants, 2 runs (5 atoms, 16×16×16 k-mesh, 1 step): 7 to 8 s each on 16 vCPUs (Intel Xeon)."]}}